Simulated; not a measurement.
{"subject": "A step of wet etching: the Si–O bond of Si(OH)₃–OH, attacked in water by two HF, with 3 further water molecules", "context": "The molecule can be a dissolved product of etching. The etchant is met in concentrated HF. Clusters and etchants are crossed systematically, so this needn't be a workable etch, and one step's rate isn't a film's etch rate.", "cluster_smiles": "O[Si:1](O)(O)[OH:2]", "etchant_smiles": "[FH:3].F", "numbered_atoms": "1 is the centre, 2 leaves it, and 3 or an atom like it attacks. Protons on N, O, S and halogens are free to move, so the names are of the starting forms.", "total_charge": 0, "method": {"search": "A learned potential (OrbMol-v2), with a correction for the solvent that we fitted to DFT, searched at random for the complexes, intermediates and saddles, with protons passing directly or by way of the other molecules. It kept only paths on which the named etchant breaks the named bond, though a water may bind the centre too, and which leave the cluster's other bonds whole. So an attack by another of the molecules, on another bond or on a capping group may be faster. Most of that search ran on a quicker network that we taught to copy the potential, which then refined the lowest. All structures are closed shells, so no path by way of radicals, or of the solid's own electrons and holes, was searched.", "structures_and_vibrations": "B3LYP-D4 in PySCF, in a C-PCM continuum of water with SMD's radii (but at least 2 Å for metals), then converged the lowest candidates, followed each saddle downhill to both its ends by relaxations in short steps, and gave the vibrations, by differences of its forces. Its basis is def2-SVP on H to F, and def2-TZVP on heavier atoms without the main groups' f functions, with diffuse functions on N, chalcogens and halogens. Every structure, vibration and energy here is from DFT or beyond. ", "energies": "Final energies are single points by PySCF, in the def2-TZVPD basis with density fitting, in SMD's continuum of water at 25 °C, with SMD18's radii for Br and I and at least 2 Å for each metal. Elements past Kr have def2's scalar-relativistic core potentials, and there is no other relativity, no spin–orbit coupling and no counterpoise correction. The second continuum is C-PCM, with 1.2 times the van der Waals radii (1.32 Å for H, and at least 2.4 Å for metals) and no surface tensions. The values in a vacuum are on the same structures. There most ions with two or more negative charges don't bind their last electrons, which only the basis holds in. CCSD(T) is a composite estimate of its basis limit in a vacuum, with ωB97M-V's solvation energy added: Hartree–Fock in quadruple zeta, MP2's correlation extrapolated from triple and quadruple zeta (both by PySCF), and Psi4's DLPNO-CCSD(T) less its local MP2 in triple zeta, with its normal cut-offs, but for a tight one on pairs and looser ones on triples. The bases are jun-cc-pV(n+d)Z for H, B to F and Al to Cl, cc-pwCVnZ for the d block, and aug-cc-pwCVnZ less its highest diffuse shell for the heavier p block, with core potentials from Cu on. The d block's outer cores and the heavier p block's d shells are correlated, and other cores are frozen. On 14 small reactions of ours, the local approximation was 0.014 eV (0.6% of their mean size) from canonical CCSD(T) on average, and at most 0.04 eV (3%), and bound every complex a little too weakly.", "charges_and_bond_orders": "Charges, Wiberg's bond orders (both in intrinsic atomic orbitals) and frontier levels are ωB97M-V's in SMD. Atoms are numbered by their lines in that point's own structure, and angles are in degrees.", "free_energies": "A free energy adds to each method's energy the zero-point and thermal terms of a rigid rotor and harmonic oscillator, with Grimme's free-rotor entropy for soft modes, at 1 mol/L. Each state is the lowest arrangement that was found for it, with no symmetry number or entropy of conformers, so values are for one bond. Changes of conformer and of hydrogen bonds, the moves of protons away from an intermediate's centre or within the reactants' and products' complexes, and a metal's uptake of water are all taken to be fast.", "barriers_and_rates": "The barrier is the largest rise in free energy along the path, from the separate reactants, their complex, or any intermediate that is reached before that rise's top. B3LYP-D4, with estimated thermal terms, judges which minima off the path are so reached. But where such a minimum seemed deep enough to raise the barrier, and its way in lay within about 30 kJ/mol of that top, ωB97M-V at 25 °C settles it for all methods. Every method's barrier is along the path that is lowest by ωB97M-V, which needn't be its own lowest. Rates are Eyring's, with no tunnelling or recrossing. The continuum is that of pure water at 25 °C at every temperature, which is a rough stand-in for a hot or concentrated bath, and its own entropy is counted in the energy. Bringing molecules together costs a gas's entropy here, so a barrier from the separate reactants probably grows too fast with temperature, by roughly 15 kJ/mol in 100 K, and these rates give no reliable activation energy."}, "known_errors": "These calculations missed their check against measurements, in every method. On 31 measured rates of molecules in water, ωB97M-V's barriers are 13 kJ/mol (17%) off on average, which is over a hundredfold in rate. It orders 49 of 53 clearly different pairs of molecules' rates rightly, but its differences are about as far off as the measured ones are large. Against 19 etch rates of Si, Ge and their compounds, each taken as one site's barrier, it's 27 kJ/mol (30%) off, and orders only 16 of 21 clear pairs rightly, so it doesn't predict selectivities. Its 22 activation energies are 30 kJ/mol (51%) too low on average. No molecule tested an oxidation, fluoride's attack on Si, or any bond of Si or Ge but Si–O, and nothing tested HfO₂, ZrO₂, a low-k film or any III–V compound but AlN. For Si–O bonds, ωB97M-V's barriers are 13 kJ/mol (19%) too high on average for four methylsiloxanes with H₃O⁺ and OH⁻, but 30 (30%) too low against six etch rates of silica. In our own tests, three new searches in place of the one, with an earlier and less thorough way of following them up, moved 102 barriers by 4 kJ/mol (6%) on average, 13 of them by over 10, and by at most 26. Converging and vibrating the structures again in a triple-zeta basis on every atom moved 21 smaller cases' barriers by 1.2 kJ/mol (1.4%) on average, and by at most 4. The forces leave out the grid's response. Adding it, on a finer grid, moved 34 structures' free energies by 0.3 kJ/mol on average (0.4% of a typical barrier), and by at most 3.", "separate_reactants": {"about": "The zero of every level is the cluster alone at 1 mol/L, and the etchant together with its waters at 1 mol/L, each in the continuum. That leaves out the coming together of HF and HF from a dilute bath, whose free energy is +4 kJ/mol by ωB97M-V at 1 mol/L, from three waters round each.", "cluster": {"centre": "Si2", "centre's_charge": 1.97, "centre's_neighbours": [{"atoms": "Si2–O5", "group": "OH, which leaves", "length_ang": 1.635, "bond_order": 0.75, "charge": -0.92, "hydrogen_bonds_accepted": 0}, {"atoms": "Si2–O1", "group": "OH", "length_ang": 1.635, "bond_order": 0.75, "charge": -0.92, "hydrogen_bonds_accepted": 0, "angle_from_the_leaving_atom": 114}, {"atoms": "Si2–O3", "group": "OH", "length_ang": 1.635, "bond_order": 0.75, "charge": -0.92, "hydrogen_bonds_accepted": 0, "angle_from_the_leaving_atom": 101}, {"atoms": "Si2–O4", "group": "OH", "length_ang": 1.635, "bond_order": 0.75, "charge": -0.92, "hydrogen_bonds_accepted": 0, "angle_from_the_leaving_atom": 114}], "highest_filled_eV": -11.397, "lowest_empty_eV": 0.559}, "etchant_with_its_waters": {"molecules": "2 HF + 3 H₂O", "highest_filled_eV": -11.835}}, "mechanism": "associative: the centre takes a new group, and the bond breaks afterwards", "lowest_path_found": [{"point": "the reactants' complex", "molecules": "SiH₄O₄ + HF₂⁻ + H₃O⁺ + 2 H₂O", "free_energy_at_25_C_kJ_per_mol": {"ωB97M-V": 26.0, "PBE0-D3(BJ)": 19.7, "r²SCAN-D4": 15.5, "LC-ωPBE-D3(BJ)": 27.2, "CCSD(T)": 32.9}, "energy_without_thermal_terms_by_ωB97M-V_kJ_per_mol": -40.5, "centre": "Si2", "centre's_charge": 1.96, "centre's_neighbours": [{"atoms": "Si2–O5", "group": "OH, which leaves", "length_ang": 1.628, "bond_order": 0.77, "charge": -0.94, "hydrogen_bonds_accepted": 0}, {"atoms": "Si2–O1", "group": "OH", "length_ang": 1.623, "bond_order": 0.78, "charge": -0.94, "hydrogen_bonds_accepted": 0, "angle_from_the_leaving_atom": 113}, {"atoms": "Si2–O3", "group": "OH", "length_ang": 1.631, "bond_order": 0.76, "charge": -0.92, "hydrogen_bonds_accepted": 0, "angle_from_the_leaving_atom": 109}, {"atoms": "Si2–O4", "group": "OH", "length_ang": 1.66, "bond_order": 0.67, "charge": -0.88, "hydrogen_bonds_accepted": 1, "angle_from_the_leaving_atom": 112}]}, {"point": "saddle 1", "what": "Between the two ends of its descents, Si2–F6 forms and H15 moves from F6 to F7.", "unstable_mode_per_cm": "156i", "that_mode_mostly_changes": ["Si2–F6"], "free_energy_at_25_C_kJ_per_mol": {"ωB97M-V": 55.6, "PBE0-D3(BJ)": 58.3, "r²SCAN-D4": 49.5, "LC-ωPBE-D3(BJ)": 60.2, "CCSD(T)": 64.9, "ωB97M-V in C-PCM": 62.6}, "energy_without_thermal_terms_by_ωB97M-V_kJ_per_mol": -15.3, "centre": "Si2", "centre's_charge": 1.91, "centre's_neighbours": [{"atoms": "Si2–O5", "group": "OH, which leaves", "length_ang": 1.645, "bond_order": 0.75, "charge": -0.91, "hydrogen_bonds_accepted": 0}, {"atoms": "Si2–O1", "group": "OH", "length_ang": 1.677, "bond_order": 0.67, "charge": -0.87, "hydrogen_bonds_accepted": 1, "angle_from_the_leaving_atom": 116}, {"atoms": "Si2–O3", "group": "OH", "length_ang": 1.684, "bond_order": 0.64, "charge": -0.9, "hydrogen_bonds_accepted": 1, "angle_from_the_leaving_atom": 100}, {"atoms": "Si2–O4", "group": "OH", "length_ang": 1.647, "bond_order": 0.74, "charge": -0.91, "hydrogen_bonds_accepted": 0, "angle_from_the_leaving_atom": 121}, {"atoms": "Si2–F6", "group": "F", "length_ang": 2.153, "bond_order": 0.23, "charge": -0.62, "hydrogen_bonds_accepted": 1, "angle_from_the_leaving_atom": 83}], "other_changing_bonds": [{"atoms": "F6–H15", "length_ang": 1.312, "bond_order": 0.27}, {"atoms": "F7–H15", "length_ang": 1.026, "bond_order": 0.54}]}, {"point": "intermediate 1", "what": "an adduct", "molecules": "SiH₄O₄F⁻ + HF + H₃O⁺ + 2 H₂O", "free_energy_at_25_C_kJ_per_mol": {"ωB97M-V": 34.0, "PBE0-D3(BJ)": 31.4, "r²SCAN-D4": 22.9, "LC-ωPBE-D3(BJ)": 34.8, "CCSD(T)": 38.8, "ωB97M-V in C-PCM": 36.3}, "energy_without_thermal_terms_by_ωB97M-V_kJ_per_mol": -34.1, "centre": "Si2", "centre's_charge": 1.92, "centre's_neighbours": [{"atoms": "Si2–O5", "group": "OH, which leaves", "length_ang": 1.685, "bond_order": 0.67, "charge": -0.88, "hydrogen_bonds_accepted": 1}, {"atoms": "Si2–O1", "group": "OH", "length_ang": 1.69, "bond_order": 0.65, "charge": -0.87, "hydrogen_bonds_accepted": 1, "angle_from_the_leaving_atom": 118}, {"atoms": "Si2–O3", "group": "OH", "length_ang": 1.674, "bond_order": 0.71, "charge": -0.93, "hydrogen_bonds_accepted": 0, "angle_from_the_leaving_atom": 122}, {"atoms": "Si2–O4", "group": "OH", "length_ang": 1.773, "bond_order": 0.51, "charge": -0.83, "hydrogen_bonds_accepted": 1, "angle_from_the_leaving_atom": 88}, {"atoms": "Si2–F7", "group": "F", "length_ang": 1.738, "bond_order": 0.48, "charge": -0.66, "hydrogen_bonds_accepted": 0, "angle_from_the_leaving_atom": 90}]}, {"point": "saddle 2", "what": "Between the two ends of its descents, H15 moves from F7 to O5, H16 moves from O8 to O10 and H22 moves from O10 to F7.", "unstable_mode_per_cm": "529i", "that_mode_mostly_changes": ["O8–H16", "O10–H16"], "free_energy_at_25_C_kJ_per_mol": {"ωB97M-V": 38.1, "PBE0-D3(BJ)": 35.6, "r²SCAN-D4": 25.8, "LC-ωPBE-D3(BJ)": 38.0, "CCSD(T)": 45.7, "ωB97M-V in C-PCM": 43.0}, "energy_without_thermal_terms_by_ωB97M-V_kJ_per_mol": -29.1, "centre": "Si2", "centre's_charge": 1.93, "centre's_neighbours": [{"atoms": "Si2–O5", "group": "OH₂, which leaves", "length_ang": 1.871, "bond_order": 0.41, "charge": -0.74, "hydrogen_bonds_accepted": 0}, {"atoms": "Si2–O1", "group": "OH", "length_ang": 1.662, "bond_order": 0.73, "charge": -0.92, "hydrogen_bonds_accepted": 0, "angle_from_the_leaving_atom": 86}, {"atoms": "Si2–O3", "group": "OH", "length_ang": 1.682, "bond_order": 0.67, "charge": -0.89, "hydrogen_bonds_accepted": 1, "angle_from_the_leaving_atom": 89}, {"atoms": "Si2–O4", "group": "OH", "length_ang": 1.671, "bond_order": 0.69, "charge": -0.89, "hydrogen_bonds_accepted": 1, "angle_from_the_leaving_atom": 89}, {"atoms": "Si2–F6", "group": "F", "length_ang": 1.696, "bond_order": 0.52, "charge": -0.65, "hydrogen_bonds_accepted": 0, "angle_from_the_leaving_atom": 179}], "other_changing_bonds": [{"atoms": "O5–H15", "length_ang": 1.073, "bond_order": 0.57}, {"atoms": "F7–H15", "length_ang": 1.324, "bond_order": 0.26}, {"atoms": "F7–H22", "length_ang": 1.413, "bond_order": 0.21}, {"atoms": "O8–H16", "length_ang": 1.234, "bond_order": 0.4}, {"atoms": "O10–H16", "length_ang": 1.183, "bond_order": 0.44}, {"atoms": "O10–H22", "length_ang": 1.039, "bond_order": 0.63}]}, {"point": "intermediate 2", "what": "an adduct", "molecules": "SiH₅O₄F + HF + 3 H₂O", "free_energy_at_25_C_kJ_per_mol": {"ωB97M-V": 19.8, "PBE0-D3(BJ)": 24.9, "r²SCAN-D4": 18.7, "LC-ωPBE-D3(BJ)": 25.7, "CCSD(T)": 20.1, "ωB97M-V in C-PCM": 21.2}, "energy_without_thermal_terms_by_ωB97M-V_kJ_per_mol": -54.2, "centre": "Si2", "centre's_charge": 1.93, "centre's_neighbours": [{"atoms": "Si2–O5", "group": "OH₂, which leaves", "length_ang": 1.854, "bond_order": 0.41, "charge": -0.72, "hydrogen_bonds_accepted": 0}, {"atoms": "Si2–O1", "group": "OH", "length_ang": 1.683, "bond_order": 0.66, "charge": -0.88, "hydrogen_bonds_accepted": 1, "angle_from_the_leaving_atom": 89}, {"atoms": "Si2–O3", "group": "OH", "length_ang": 1.664, "bond_order": 0.71, "charge": -0.92, "hydrogen_bonds_accepted": 0, "angle_from_the_leaving_atom": 86}, {"atoms": "Si2–O4", "group": "OH", "length_ang": 1.664, "bond_order": 0.72, "charge": -0.92, "hydrogen_bonds_accepted": 0, "angle_from_the_leaving_atom": 86}, {"atoms": "Si2–F7", "group": "F", "length_ang": 1.71, "bond_order": 0.51, "charge": -0.65, "hydrogen_bonds_accepted": 0, "angle_from_the_leaving_atom": 179}]}, {"point": "saddle 3", "what": "Between the two ends of its descents, Si2–O5 breaks.", "unstable_mode_per_cm": "138i", "that_mode_mostly_changes": ["Si2–O5"], "free_energy_at_25_C_kJ_per_mol": {"ωB97M-V": 26.1, "PBE0-D3(BJ)": 31.8, "r²SCAN-D4": 23.5, "LC-ωPBE-D3(BJ)": 35.1, "CCSD(T)": 28.7, "ωB97M-V in C-PCM": 26.6}, "energy_without_thermal_terms_by_ωB97M-V_kJ_per_mol": -44.1, "centre": "Si2", "centre's_charge": 1.96, "centre's_neighbours": [{"atoms": "Si2–O5", "group": "OH₂, which leaves", "length_ang": 2.222, "bond_order": 0.24, "charge": -0.74, "hydrogen_bonds_accepted": 0}, {"atoms": "Si2–O1", "group": "OH", "length_ang": 1.645, "bond_order": 0.74, "charge": -0.92, "hydrogen_bonds_accepted": 0, "angle_from_the_leaving_atom": 82}, {"atoms": "Si2–O3", "group": "OH", "length_ang": 1.661, "bond_order": 0.69, "charge": -0.88, "hydrogen_bonds_accepted": 1, "angle_from_the_leaving_atom": 82}, {"atoms": "Si2–O4", "group": "OH", "length_ang": 1.636, "bond_order": 0.76, "charge": -0.92, "hydrogen_bonds_accepted": 0, "angle_from_the_leaving_atom": 86}, {"atoms": "Si2–F6", "group": "F", "length_ang": 1.65, "bond_order": 0.56, "charge": -0.63, "hydrogen_bonds_accepted": 0, "angle_from_the_leaving_atom": 177}]}, {"point": "the products' complex", "molecules": "SiH₃O₃F + HF + 4 H₂O", "free_energy_at_25_C_kJ_per_mol": {"ωB97M-V": -2.3, "PBE0-D3(BJ)": -5.0, "r²SCAN-D4": -10.5, "LC-ωPBE-D3(BJ)": 3.2, "CCSD(T)": -1.7, "ωB97M-V in C-PCM": -1.1}, "energy_without_thermal_terms_by_ωB97M-V_kJ_per_mol": -65.8, "centre": "Si2", "centre's_charge": 2.0, "centre's_neighbours": [{"atoms": "Si2–O5", "group": "OH₂, which leaves", "length_ang": 4.388, "bond_order": 0, "charge": -0.67, "hydrogen_bonds_accepted": 1}, {"atoms": "Si2–O1", "group": "OH", "length_ang": 1.621, "bond_order": 0.78, "charge": -0.94, "hydrogen_bonds_accepted": 0}, {"atoms": "Si2–O3", "group": "OH", "length_ang": 1.627, "bond_order": 0.76, "charge": -0.92, "hydrogen_bonds_accepted": 1}, {"atoms": "Si2–O4", "group": "OH", "length_ang": 1.624, "bond_order": 0.78, "charge": -0.93, "hydrogen_bonds_accepted": 0}, {"atoms": "Si2–F6", "group": "F", "length_ang": 1.608, "bond_order": 0.62, "charge": -0.59, "hydrogen_bonds_accepted": 0}]}], "barrier": {"at_25_C_kJ_per_mol": {"ωB97M-V": 55.6, "PBE0-D3(BJ)": 58.3, "r²SCAN-D4": 49.5, "LC-ωPBE-D3(BJ)": 60.2, "CCSD(T)": 64.9, "ωB97M-V in C-PCM": 62.6}, "range_over_the_methods_kJ_per_mol": 15.4, "that_range_as_percent_of_ωB97M-V's_barrier": 28, "by_ωB97M-V_it_runs": "from the separate reactants to saddle 1", "its_parts_by_ωB97M-V_kJ_per_mol": {"energy_in_a_vacuum": -30.0, "the_continuum": 14.8, "zero_point_energy": 14.9, "thermal_enthalpy": -3.2, "minus_T_times_entropy": 59.1}, "the_same_rise_by_the_structures'_B3LYP-D4_kJ_per_mol": 58.1}, "rates": [{"celsius": 25, "barrier_by_ωB97M-V_kJ_per_mol": 55.6, "log10_of_the_rate_per_second_with_1_mol_per_L_of_etchant_with_its_parts_together": {"ωB97M-V": 3.1, "PBE0-D3(BJ)": 2.6, "r²SCAN-D4": 4.1, "LC-ωPBE-D3(BJ)": 2.2, "CCSD(T)": 1.4, "ωB97M-V in C-PCM": 1.8}}, {"celsius": 80, "barrier_by_ωB97M-V_kJ_per_mol": 66.8, "log10_of_the_rate_per_second_with_1_mol_per_L_of_etchant_with_its_parts_together": {"ωB97M-V": 3.0, "PBE0-D3(BJ)": 2.6, "r²SCAN-D4": 3.9, "LC-ωPBE-D3(BJ)": 2.3, "CCSD(T)": 1.6, "ωB97M-V in C-PCM": 2.0}}], "another_path": {"mechanism": "associative: the centre takes a new group, and the bond breaks afterwards", "points": ["the reactants' complex", {"point": "saddle 4", "what": "Between the two ends of its descents, Si2–F6 forms and H16 moves from O8 to O5.", "unstable_mode_per_cm": "172i", "that_mode_mostly_changes": ["Si2–F6"], "free_energy_at_25_C_kJ_per_mol": {"ωB97M-V": 60.6, "PBE0-D3(BJ)": 62.3, "r²SCAN-D4": 53.9, "LC-ωPBE-D3(BJ)": 63.1, "CCSD(T)": 69.3, "ωB97M-V in C-PCM": 63.0}, "energy_without_thermal_terms_by_ωB97M-V_kJ_per_mol": 6.1, "centre": "Si2", "centre's_charge": 1.94, "centre's_neighbours": [{"atoms": "Si2–O5", "group": "OH₂, which leaves", "length_ang": 1.712, "bond_order": 0.56, "charge": -0.75, "hydrogen_bonds_accepted": 0}, {"atoms": "Si2–O1", "group": "OH", "length_ang": 1.647, "bond_order": 0.72, "charge": -0.89, "hydrogen_bonds_accepted": 1, "angle_from_the_leaving_atom": 100}, {"atoms": "Si2–O3", "group": "OH", "length_ang": 1.628, "bond_order": 0.78, "charge": -0.91, "hydrogen_bonds_accepted": 0, "angle_from_the_leaving_atom": 98}, {"atoms": "Si2–O4", "group": "OH", "length_ang": 1.632, "bond_order": 0.77, "charge": -0.91, "hydrogen_bonds_accepted": 0, "angle_from_the_leaving_atom": 97}, {"atoms": "Si2–F6", "group": "F", "length_ang": 2.342, "bond_order": 0.17, "charge": -0.64, "hydrogen_bonds_accepted": 1, "angle_from_the_leaving_atom": 176}], "other_changing_bonds": [{"atoms": "O5–H16", "length_ang": 1.072, "bond_order": 0.56}, {"atoms": "O8–H16", "length_ang": 1.404, "bond_order": 0.26}]}, "intermediate 2", "saddle 3", "the products' complex"], "barrier_at_25_C_kJ_per_mol": {"ωB97M-V": 60.6, "PBE0-D3(BJ)": 62.3, "r²SCAN-D4": 53.9, "LC-ωPBE-D3(BJ)": 63.1, "CCSD(T)": 69.3, "ωB97M-V in C-PCM": 63.0}}, "net_reaction": {"about": "That bond's reaction with the neutral reagent, between separate molecules in the continuum with no explicit water, each at 1 mol/L but for water, which is pure. Against eight measured equilibria, ωB97M-V's net reactions are 28 kJ/mol (109%) too favourable for the four in which HF replaces a borate's OH, and 6 (47%) off on average for the rest. Against the NBS tables (Wagman et al., J. Phys. Chem. Ref. Data 11, Suppl. 2, 1982), ωB97M-V in SMD hydrates a lone HF 14 kJ/mol (43%) too weakly, and a water 4 kJ/mol (16%) too strongly, which by itself makes the side with HF too high.", "smiles": "F + O[Si](O)(O)O >> O + O[Si](O)(O)F", "free_energy_at_25_C_kJ_per_mol": {"ωB97M-V": -34.2, "PBE0-D3(BJ)": -32.8, "r²SCAN-D4": -36.2, "LC-ωPBE-D3(BJ)": -33.0, "CCSD(T)": -35.1, "ωB97M-V in C-PCM": -31.8}, "energy_without_thermal_terms_by_ωB97M-V_kJ_per_mol": -40.0}, "other_saddles_or_held_points": {"about": "These are the structures' own B3LYP-D4 energies, with no thermal terms, above the reactants' complex. None is on the paths above.", "list": [{"between": ["intermediate 1", "an adduct"], "is_a_saddle": true, "energy_kJ_per_mol": 26.2, "changing_bonds_ang": ["O–H 1.07", "F–H 1.33", "F–H 1.42", "O–H 1.04", "O–H 1.19", "O–H 1.23"]}, {"between": ["the reactants' complex", "an adduct"], "is_a_saddle": true, "energy_kJ_per_mol": 57.2, "changing_bonds_ang": ["Si–F 2.19", "F–H 1.27", "O–H 1.52", "O–H 1.11", "O–H 1.03"]}]}, "starts_in_the_search": 8778, "series": ["Si–OH, with OH or OSiH₃ on the centre, in which what changes is the number of OSiH₃ groups on the centre", "Si–OH, with OH or F on the centre, in which what changes is the number of F groups on the centre", "Si(OH)₃ bound to a precursor's leftover group, in which what changes is the group that leaves", "Si–OH, with OH or CH₃ on the centre, in which what changes is the number of CH₃ groups on the centre", "Si(OH)₃–OH with each etchant"], "structures_ang": {"the separate cluster": ["O -0.570 -1.533 0.011", "Si 0.000 -0.001 0.001", "O -1.111 1.107 -0.460", "O 1.263 -0.134 -1.029", "O 0.416 0.558 1.480", "H -1.345 -1.737 0.555", "H -1.536 1.007 -1.324", "H 1.793 0.654 -1.218", "H 1.091 0.079 1.984"], "the reactants' complex": ["O -0.492 -1.515 1.249", "Si -1.816 -0.765 0.684", "O -3.168 -1.312 1.414", "O -1.675 0.822 1.149", "O -1.989 -0.910 -0.929", "F 0.178 -0.304 -2.354", "F 0.473 1.945 -2.052", "O 0.508 2.140 0.472", "O 1.641 -1.436 -0.417", "O 2.429 0.647 1.128", "H 0.312 -1.571 0.671", "H -3.505 -2.192 1.187", "H -2.437 1.410 1.020", "H -1.218 -0.700 -1.511", "H 0.333 0.852 -2.225", "H 0.492 2.123 -0.542", "H -0.329 1.669 0.777", "H 1.323 1.550 0.766", "H 2.139 -2.229 -0.668", "H 1.221 -1.092 -1.241", "H 3.288 1.018 0.870", "H 2.292 -0.149 0.553"], "saddle 1": ["O 0.398 0.801 1.248", "Si 0.376 1.517 -0.268", "O -1.236 2.006 -0.260", "O 0.205 0.544 -1.586", "O 1.127 2.975 -0.391", "F 2.397 0.777 -0.301", "F 2.707 -1.534 -0.128", "O -1.184 -1.284 1.346", "O -2.985 -0.110 -0.039", "O 0.311 -2.855 0.002", "H 1.278 0.534 1.557", "H -1.482 2.650 0.420", "H 1.010 0.099 -1.885", "H 2.095 2.933 -0.391", "H 2.589 -0.517 -0.204", "H 1.177 -2.395 -0.082", "H -0.577 -0.479 1.439", "H -1.970 -0.935 0.775", "H -3.156 -0.495 -0.913", "H -2.448 0.705 -0.210", "H -0.634 -1.954 0.779", "H 0.001 -2.982 -0.909"], "intermediate 1": ["O -0.036 -1.582 0.624", "Si -1.346 -1.015 -0.280", "O -1.856 -1.887 -1.615", "O -0.257 -0.080 -1.320", "O -2.076 0.432 0.182", "F 3.125 0.921 0.544", "F -2.436 -1.897 0.749", "O 1.033 1.896 -0.684", "O 2.556 -1.367 0.289", "O -0.821 2.744 0.889", "H -0.279 -2.184 1.344", "H -2.500 -2.578 -1.405", "H 0.217 -0.603 -1.981", "H -2.795 0.298 0.816", "H 2.893 -0.116 0.457", "H 1.844 1.606 -0.184", "H 0.480 0.986 -0.977", "H 0.401 2.358 -0.033", "H 1.561 -1.463 0.415", "H 2.973 -1.927 0.963", "H -1.366 1.949 0.654", "H -1.315 3.508 0.553"], "saddle 2": ["O 2.982 1.530 -0.290", "Si 1.405 1.026 -0.435", "O 1.074 -0.429 -1.212", "O 0.134 1.795 0.330", "O 1.714 0.068 1.142", "F 1.129 1.932 -1.843", "F 0.117 -1.179 2.421", "O -1.522 -1.267 -0.956", "O -2.383 1.232 -0.678", "O -1.750 -2.242 1.242", "H 3.281 2.102 -1.012", "H 1.037 -0.336 -2.177", "H 0.036 1.641 1.281", "H -1.949 -0.359 -0.915", "H 0.982 -0.501 1.682", "H -1.659 -1.793 0.152", "H -2.549 1.721 -1.499", "H 2.560 -0.405 1.184", "H -1.515 1.565 -0.349", "H -0.554 -1.068 -1.048", "H -1.611 -3.203 1.206", "H -0.957 -1.832 1.775"], "intermediate 2": ["O -0.408 -1.032 1.029", "Si -1.728 -0.761 0.020", "O -1.768 -1.515 -1.462", "O -2.806 0.438 0.431", "O -0.754 0.572 -0.823", "F 2.576 1.686 1.309", "F -2.643 -1.987 0.785", "O 1.433 -0.139 -2.089", "O 2.163 -0.581 0.559", "O 0.038 2.563 0.676", "H -0.552 -1.726 1.689", "H -2.222 -2.370 -1.456", "H -3.545 0.131 0.977", "H -0.463 1.355 -0.255", "H 2.438 0.724 1.018", "H 0.044 0.284 -1.367", "H 1.911 -0.432 -1.283", "H 1.336 -0.934 -2.636", "H 1.210 -0.800 0.777", "H 2.714 -1.262 0.976", "H 0.058 3.411 0.206", "H 0.970 2.377 0.917"], "saddle 3": ["O 1.032 3.165 -0.192", "Si 1.108 1.780 0.694", "O 1.809 0.442 0.003", "O 0.071 1.532 1.935", "O -0.585 1.204 -0.626", "F 2.390 2.262 1.614", "F -2.224 0.149 1.291", "O 0.655 -2.008 -0.317", "O -1.508 -2.103 1.199", "O -0.125 -0.616 -2.584", "H 0.318 3.188 -0.844", "H 2.747 0.325 0.222", "H -0.782 1.080 1.790", "H -0.400 0.576 -1.375", "H -1.344 0.821 -0.142", "H -0.681 -2.126 0.627", "H 1.128 -1.160 -0.124", "H 1.311 -2.714 -0.215", "H -1.925 -0.891 1.250", "H -2.165 -2.663 0.754", "H 0.118 -1.331 -1.956", "H -0.948 -0.911 -3.003"], "the products' complex": ["O -1.312 1.188 1.709", "Si 0.307 1.236 1.644", "O 0.919 -0.265 1.496", "O 0.930 2.260 0.548", "O -0.898 0.262 -2.462", "F 0.731 1.857 3.065", "F 1.198 1.156 -1.878", "O -0.784 -2.364 0.829", "O -2.236 -0.407 -0.289", "O 2.685 -0.646 -0.433", "H -1.772 0.668 1.001", "H 1.660 -0.420 0.837", "H 1.036 1.944 -0.379", "H -0.784 -0.542 -2.997", "H -1.423 -0.010 -1.645", "H -1.836 -1.240 0.084", "H -0.147 -1.699 1.177", "H -1.170 -2.782 1.614", "H 0.210 0.716 -2.156", "H -3.181 -0.581 -0.414", "H 2.291 -0.029 -1.087", "H 3.576 -0.302 -0.265"], "saddle 4": ["O -1.347 -0.346 0.229", "Si -0.046 0.496 0.786", "O 0.991 -0.326 1.734", "O -0.198 2.111 0.964", "O 0.903 0.527 -0.638", "F -1.432 0.555 2.672", "F -0.278 -0.726 4.195", "O 1.489 -1.561 -1.831", "O -0.953 -2.582 -1.412", "O 0.779 2.415 -2.334", "H -2.040 -0.473 0.898", "H 0.715 -0.600 2.630", "H -0.748 2.377 1.718", "H 0.835 1.306 -1.310", "H -0.872 -0.129 3.565", "H 1.201 -0.373 -1.138", "H 0.633 -2.070 -1.754", "H 2.159 -2.087 -1.366", "H -1.218 -1.818 -0.852", "H -1.536 -2.544 -2.186", "H 1.098 3.254 -1.962", "H -0.136 2.595 -2.608"]}, "run_times": ["search by a learned potential (OrbMol-v2) plus a model of solvation, 3 runs (13 to 22 atoms): 159 to 1,180 s each on 16 vCPUs (AMD EPYC).", "convergence of saddles, with the descents to their ends, by B3LYP-D4 in C-PCM water, in PySCF, 6 runs (22 atoms): 233 to 440 s each on 8 vCPUs (AMD EPYC, Intel Xeon).", "relaxation of the lowest candidates by B3LYP-D4 in C-PCM water, in PySCF, 6 runs (22 atoms): 26 to 270 s each on 8 vCPUs (AMD EPYC).", "vibrations by B3LYP-D4 in C-PCM water, in PySCF, 8 runs (22 atoms): 356 to 454 s each on 16 vCPUs (AMD EPYC, Intel Xeon).", "def2-TZVPD single points in PySCF, in four functionals in SMD water, and in ωB97M-V also in C-PCM and a vacuum, 17 runs (2 to 22 atoms): 11 to 622 s each on 4 vCPUs (AMD EPYC, Intel Xeon).", "search by a learned potential (OrbMol-v2) plus a model of solvation, 4 runs (2 to 9 atoms): 10 to 208 s each on 4 vCPUs (AMD EPYC).", "relaxation of the lowest candidates by B3LYP-D4 in C-PCM water, in PySCF, 6 runs (2 to 13 atoms): 12 to 132 s each on 4 vCPUs (AMD EPYC).", "vibrations by B3LYP-D4 in C-PCM water, in PySCF, 6 runs (2 to 13 atoms): 7 to 180 s each on 4 vCPUs (AMD EPYC)."]}